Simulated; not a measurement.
{"formula": "LaRh2", "space_group": "Fd-3m", "property": "surface energy and work function", "of": {"face": "(1 1 1)", "terminations": ["Rh, with La at 0.55 Å beneath it as cut", "La, with 3 Rh at 1.66 Å beneath it as cut"]}, "method": {"name": "r²SCAN on a slab", "program": "dft", "known_error": "In our r²SCAN tests, work functions were 0.2 eV too low on average and up to 0.7 (37 faces of 16 crystals), and five elements' mean surface energies within 21% of measurement; compounds' are untested."}, "notes": ["The surface stress is rough: in our test on one face of a metal, it went from 0.8 to 1.9 N/m with the mesh and the thickness.", "The cut breaks 35.5 La–Rh (3.17 Å), 11.8 La–La (3.31 Å) and 11.8 Rh–Rh (2.71 Å) bonds per nm², for the two new faces together.", "The slab's two sides differ, so its energy and stress are their means, and any pair of numbers is in the order of the terminations.", "The slab is bare and stoichiometric. A learned potential (PET-OMat) chose its cut and starting positions, from which r²SCAN relaxed it, with its middle held. A reconstruction may have been missed, and no other thickness was tried."], "structure": {"origin_choice": 2, "cell": {"a": 7.651}, "sites": [["La", "8a", 0.125, 0.125, 0.125], ["Rh", "16d", 0.5, 0.5, 0.5]], "relaxed_in": "r²SCAN", "starting_structure": "a measured one from the Crystallography Open Database", "slab": {"atoms": 24, "thickness_A": 17.7, "surface_cell": {"a": 5.41, "b": 5.41, "gamma": 120.0}}}, "values": {"mean_surface_energy_J_per_m2": 1.61, "work_function_eV": [2.92, 2.03], "mean_tensile_surface_stress_averaged_over_directions_N_per_m": 3.2, "outer_atoms_move_out_from_slab_middle_A": [{"Rh": -0.14}, {"La": -0.25}]}, "ground_state": {"method": "r²SCAN", "program": "dft", "energy_above_hull_meV_per_atom": 0, "magnetic_order": "none"}, "notes_on_the_results": {"notes": ["Another cut of this face gives 1.56 J/m²."]}, "run_times": {"this_property": ["The learned potential PET-OMat, first guess at the structure, which DFT may not use (6 atoms): 7 s on 4 vCPUs (Intel Xeon).", "The learned potential PET-OMat, screening and relaxations of candidate slabs, 3 runs (at most 112 atoms): from 64 s (1 face) to 3.7 min (7 faces) on 16 vCPUs (AMD EPYC), summing to 6.3 min.", "r²SCAN relaxation in a fixed cell, 8 runs (cell with vacuum): from 49 s (24 atoms, 49 k-points, 5 steps) to 3.8 min (48 atoms, 28 k-points, 8 steps) on 16 vCPUs, summing to 15 min.", "r²SCAN single point, 11 runs: from 37 s (24 atoms, 100 k-points, cell with vacuum) to 99 s (48 atoms, 60 k-points, cell with vacuum) on 16 vCPUs (Intel Xeon), summing to 13 min.", "r²SCAN single point, 3 runs (6 atoms): from 42 s (1,500 k-points) to 56 s (1,920 k-points) on 4 vCPUs (Intel Xeon), summing to 2.4 min.", "Together these used 9.4 vCPU-hours.", "These runs were for 8 cuts of its faces together."]}}